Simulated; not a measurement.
{"formula": "Dy2CuGe6", "space_group": "Amm2", "property": "surface energy and work function", "of": {"face": "(0 0 1)", "terminations": ["2 Ge, with Cu at 1.27 Å beneath it as cut", "2 Ge, with Dy at 2.19 Å beneath it as cut"]}, "method": {"name": "r²SCAN on a slab", "program": "our DFT code", "known_error": "In our r²SCAN tests, work functions were 0.2 eV too low on average and up to 0.7 (37 faces of 16 crystals), and five elements' mean surface energies within 21% of measurement; compounds' are untested."}, "notes": ["The surface stress is rough: in our test on one face of a metal, it went from 0.8 to 1.9 N/m with the mesh and the thickness.", "The cut breaks 12.3 Ge–Ge (2.46 to 2.47 Å) bonds per nm², for the two new faces together.", "The slab's two sides differ, so its energy and stress are their means, and any pair of numbers is in the order of the terminations.", "The slab is bare and stoichiometric. A learned potential (PET-OMat) chose its cut and starting positions, from which r²SCAN relaxed it, with its middle held. A reconstruction may have been missed, and no other thickness was tried.", "The remaining notes are on the crystal's structure and ground state.", "Dy is calculated as trivalent, with its 4f electrons held in the core, so their moment and levels are left out. Its PAW file is pslibrary's, regenerated with an added f projector that was set by agreement with VASP."], "values": {"mean_surface_energy_J_per_m2": 1.33, "work_function_eV": [5.29, 5.17], "mean_tensile_surface_stress_averaged_over_directions_N_per_m": 3.3, "outer_atoms_move_out_from_slab_middle_A": [{"Ge": {"least": 0.12, "greatest": 0.4}}, {"Ge": 0.17}]}, "structure": {"cell": {"a": 4.073, "b": 4.004, "c": 21.279}, "sites": [["Dy", "2a", 0, 0, 0], ["Dy", "2a", 0, 0, 0.3341], ["Cu", "2b", 0.5, 0, 0.5555], ["Ge", "2a", 0, 0, 0.615], ["Ge", "2a", 0, 0, 0.7305], ["Ge", "2b", 0.5, 0, 0.1155], ["Ge", "2b", 0.5, 0, 0.2315], ["Ge", "2b", 0.5, 0, 0.4471], ["Ge", "2b", 0.5, 0, 0.8759]], "relaxed_in": "r²SCAN", "starting_structure": "a calculated one from the Materials Project", "slab": {"atoms": 9, "thickness_A": 10.6, "surface_cell": {"a": 4.0, "b": 4.07, "gamma": 90.0}}}, "ground_state": {"method": "r²SCAN", "program": "our DFT code", "energy_above_hull_meV_per_atom": 59, "magnetic_order_without_4f_moments": "none"}, "notes_on_the_results": {"notes": ["Another cut of this face gives 1.14 J/m², as the mean of its two sides."]}, "run_times": {"this_property": ["The learned potential PET-OMat, first guess at the structure, which DFT may not use (9 atoms): 6 s on 4 vCPUs (AMD EPYC).", "The learned potential PET-OMat, screening and relaxations of candidate slabs, 4 runs (at most 112 atoms): from 28 s (1 face) to 7.1 min (14 faces) on 16 vCPUs, summing to 9.0 min.", "Our DFT code, r²SCAN relaxation in a fixed cell, 5 runs (cell with vacuum): from 22 s (9 atoms, 81 k-points, 5 steps) to 4.3 min (54 atoms, 20 k-points, 7 steps) on 16 vCPUs (Intel Xeon), summing to 9.1 min.", "Our DFT code, r²SCAN single point, 7 runs: from 36 s (9 atoms, 1,190 k-points) to 3.1 min (27 atoms, 70 k-points, cell with vacuum) on 16 vCPUs (Intel Xeon), summing to 10 min.", "Our DFT code, r²SCAN single point, 2 runs (9 atoms, 196 k-points, cell with vacuum): 43 to 44 s each on 4 vCPUs (Intel Xeon).", "Together these used 7.7 vCPU-hours.", "These runs were for 5 cuts of its faces together."]}}